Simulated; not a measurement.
{"material": "amorphous Si₆₀La₄₀ oxide", "family": "silicate glasses and oxynitrides", "design": {"base": "Si", "second": "La", "second_percent": 40, "third": null, "third_percent": 0, "fourth": null, "fourth_percent": 0, "nitrogen": 0}, "nominal_atomic_percent": {"La": 14.29, "O": 64.29, "Si": 21.43}, "method": "One cell of this glass, which learned potentials quenched from the melt and DFT then relaxed. One cell's values scatter about the glass's. Springs kept the hot anions from pairing. So fast a quench leaves more disorder than a real glass has, and the composition may really crystallise or unmix. VASP then calculated the cells in r²SCAN+rVV10 at one k-point, without spin. A cell counts as relaxed if no force is over 0.15 eV/Å. A learned potential proposes how the ions follow a strain or a field, and directions in which it slides are pinned. That can leave one cell's modulus a fifth too high. The moduli are Voigt's averages, an upper bound. Neighbours are counted within 1.32 times the cation's usual distance to its three nearest anions, and their means are over the cations. The mean bond length averages each kind of bond's median. The formation energy is from the elements' crystals and molecules, whose runs had their own cutoff and k-meshes, with no correction. The electrons' responses are plain r²SCAN's. The spectrum is of independent electrons on a finer mesh, with the empty bands raised by HSE06's shift. Tauc's line is fitted where α is 30,000 to 200,000 per cm, and no gap is given where it ends well below the cells' lowest transitions. The index is at 633 nm, from ε∞ in a finite field, with that spectrum's dispersion.", "check_against_measurements": {"summary": "Against measurements on dense films and bulk glasses of oxides and oxynitrides, this method's mean error, and its root-mean-square error in a change, were: density 1% low and 5% (45 cases); Young's modulus 18% low and 21% (29 cases); index 1% high and 3% (34 cases); dielectric constant κ 3% low and 37% (76 cases); Tauc gap 13% low and 23% (31 cases, and 1 with no value). Over amorphous materials of all sorts, they were 1% high and 2% for 50 bond lengths, and 1% high and 13% for 53 coordination numbers. No formation energy or thermal conductivity was compared.", "properties": {"density": {"bar": "met", "least_change_taken_as_resolved": "12%"}, "Young's modulus": {"bar": "missed, with an error in a change of 21% (23% among films), against a bar of 11% and 64% for predicting no change", "least_change_taken_as_resolved": "26%"}, "refractive index": {"bar": "missed, with an error in a change of 4.1% among films, against a bar of 3.5% and 19% for predicting no change", "least_change_taken_as_resolved": "7%"}, "dielectric constant κ": {"bar": "missed, with an error in a change of 37% (45% among films), against a bar of 15% and 90% for predicting no change", "least_change_taken_as_resolved": "57%"}, "Tauc gap": {"bar": "missed, with an error in a change of 23%, against a bar of 9% and 39% for predicting no change", "least_change_taken_as_resolved": "26%"}, "mean bond length": {"bar": "missed, with an error in a change of 2.7% among films, against a bar of 2% and 22% for predicting no change", "least_change_taken_as_resolved": "4%"}, "mean coordination number": {"bar": "missed, with an error in a change of 13% (15% among films), against a bar of 10% and 69% for predicting no change", "least_change_taken_as_resolved": "17%"}}}, "known_limit": "In the comparison with measurements, five of nine films with much La or Zr had a calculated κ of 1.6 to 1.8 times the measured one, though two of LaLuO₃ had a third too little. So a rise in κ that comes from adding either may not be real.", "atoms_in_the_cell": {"La": 14, "O": 63, "Si": 21}, "density_g_per_cm3": 4.329, "youngs_modulus_gpa": 66.429, "mean_coordination": 5.371, "mean_bond_length_angstrom": 2.125, "formation_energy_ev_per_atom": -3.322, "static_dielectric_constant": 12.953, "refractive_index": 1.769, "tauc_gap_ev": 6.437, "bulk_modulus_gpa": 73.34, "shear_modulus_gpa": 24.621, "electronic_dielectric_constant": 3.074, "hse06_gap_between_levels_at_gamma_ev": 5.851, "failures": [], "structure_from_the_learned_potential": {"cubic_cell_side_angstrom": 11.117, "positions_angstrom": {"La": [[7.712, 5.827, 7.348], [6.95, 10.353, 2.608], [3.405, 4.485, 3.226], [1.986, 7.977, 5.129], [9.306, 8.174, 10.921], [2.969, 0.535, 3.539], [3.989, 4.766, 10.463], [6.385, 3.009, 1.699], [10.097, 5.762, 4.103], [3.107, 3.184, 6.798], [5.774, 8.858, 10.478], [2.41, 1.046, 10.101], [6.778, 1.817, 8.908], [5.348, 9.383, 6.201]], "O": [[3.936, 7.153, 9.899], [4.471, 9.163, 8.427], [2.169, 5.546, 0.856], [10.236, 9.242, 8.792], [9.215, 9.655, 6.504], [1.945, 2.614, 2.558], [5.803, 6.972, 6.503], [5.627, 1.908, 6.841], [8.329, 3.54, 8.457], [10.963, 4.172, 1.848], [3.729, 5.561, 5.359], [4.696, 1.952, 10.466], [4.085, 8.773, 4.184], [10.964, 4.843, 10.289], [8.729, 4.457, 0.5], [6.002, 4.729, 3.205], [5.013, 9.19, 1.728], [1.779, 8.45, 8.779], [4.34, 3.819, 1.33], [10.792, 9.605, 1.725], [7.362, 9.311, 4.756], [1.243, 6.685, 3.16], [5.278, 0.193, 4.726], [6.052, 7.362, 3.204], [6.463, 4.036, 10.424], [9.417, 2.711, 3.82], [1.05, 10.853, 7.957], [8.152, 4.45, 5.374], [10.101, 4.76, 7.107], [1.998, 11.011, 1.448], [1.266, 5.077, 8.268], [3.629, 6.956, 2.321], [9.91, 8.625, 4.097], [2.903, 9.912, 6.261], [7.68, 8.983, 0.896], [9.294, 2.296, 6.396], [10.756, 1.574, 1.854], [2.436, 3.32, 9.3], [10.298, 6.567, 1.037], [11.007, 2.802, 8.552], [9.69, 0.002, 3.595], [0.951, 2.732, 11.071], [3.233, 0.993, 7.897], [7.689, 8.841, 8.64], [6.603, 5.987, 0.972], [1.208, 4.201, 5.758], [8.09, 1.274, 2.023], [7.914, 6.346, 9.838], [4.366, 2.58, 4.581], [5.129, 0.9, 1.805], [6.534, 0.143, 10.781], [7.098, 2.075, 4.664], [8.325, 6.072, 2.94], [1.788, 8.286, 1.0], [8.457, 0.264, 8.432], [1.076, 9.937, 3.939], [0.759, 10.104, 10.503], [4.036, 10.59, 10.782], [1.983, 1.174, 5.683], [8.712, 7.142, 5.757], [3.322, 7.163, 7.24], [0.399, 6.668, 6.132], [4.733, 4.872, 7.747]], "Si": [[9.698, 3.246, 7.672], [8.735, 8.677, 5.299], [4.468, 6.072, 6.69], [0.696, 2.779, 1.557], [9.477, 1.43, 2.799], [5.596, 1.708, 5.243], [4.661, 8.1, 2.835], [7.465, 5.219, 10.885], [8.801, 9.872, 8.069], [8.435, 2.908, 5.13], [1.152, 9.765, 0.973], [0.853, 3.848, 9.458], [0.688, 9.615, 8.928], [5.069, 0.597, 0.189], [2.043, 6.858, 1.741], [2.298, 0.146, 6.884], [10.283, 5.034, 0.625], [3.365, 8.004, 8.658], [6.771, 6.027, 2.654], [10.707, 9.861, 3.365], [0.559, 5.222, 6.822]]}}, "structure_relaxed_by_dft": {"cubic_cell_side_angstrom": 11.076, "positions_angstrom": {"La": [[7.678, 5.829, 7.334], [6.885, 10.306, 2.644], [3.413, 4.453, 3.223], [2.088, 7.864, 5.06], [9.346, 8.232, 11.021], [2.972, 0.475, 3.539], [3.975, 4.701, 10.418], [6.422, 3.009, 1.673], [10.058, 5.747, 4.122], [3.045, 3.118, 6.789], [5.758, 8.791, 10.422], [2.393, 0.974, 10.041], [6.813, 1.806, 8.901], [5.386, 9.391, 6.282]], "O": [[3.922, 7.078, 9.892], [4.377, 9.118, 8.441], [2.188, 5.498, 0.88], [10.1, 9.112, 8.753], [9.298, 9.704, 6.425], [1.936, 2.6, 2.553], [5.766, 6.973, 6.524], [5.655, 1.77, 6.857], [8.329, 3.55, 8.428], [10.903, 4.143, 1.816], [3.711, 5.688, 5.252], [4.709, 1.956, 10.419], [4.117, 8.888, 4.147], [10.907, 4.783, 10.218], [8.669, 4.537, 0.491], [6.068, 4.696, 3.201], [4.986, 9.101, 1.654], [1.708, 8.343, 8.807], [4.374, 3.799, 1.344], [10.74, 9.581, 1.736], [7.343, 9.289, 4.783], [1.126, 6.616, 3.143], [5.269, 0.196, 4.686], [5.984, 7.33, 3.25], [6.429, 4.119, 10.346], [9.389, 2.726, 3.781], [0.983, 10.735, 7.916], [8.134, 4.456, 5.357], [10.101, 4.743, 7.07], [1.987, 10.974, 1.408], [1.308, 5.015, 8.243], [3.504, 6.972, 2.455], [9.871, 8.581, 4.067], [2.869, 9.805, 6.251], [7.646, 8.962, 0.935], [9.275, 2.286, 6.354], [10.706, 1.555, 1.8], [2.453, 3.246, 9.25], [10.373, 6.563, 0.991], [10.996, 2.745, 8.495], [9.707, 0.024, 3.634], [0.976, 2.715, 11.01], [3.161, 0.939, 7.845], [7.451, 8.946, 8.266], [6.532, 6.042, 0.982], [1.237, 4.218, 5.706], [8.062, 1.236, 2.033], [7.839, 6.476, 9.82], [4.351, 2.595, 4.646], [5.117, 0.897, 1.805], [6.527, 0.122, 10.741], [7.07, 2.089, 4.645], [8.327, 6.178, 2.895], [1.753, 8.238, 0.985], [8.527, 0.297, 8.443], [1.122, 9.856, 3.902], [0.661, 10.025, 10.461], [4.024, 10.553, 10.738], [1.919, 1.114, 5.637], [8.716, 7.143, 5.791], [3.268, 7.077, 7.258], [0.44, 6.681, 6.136], [4.702, 4.788, 7.622]], "Si": [[9.689, 3.228, 7.63], [8.738, 8.67, 5.297], [4.437, 6.053, 6.643], [0.697, 2.759, 1.542], [9.46, 1.416, 2.792], [5.589, 1.69, 5.248], [4.621, 8.093, 2.835], [7.403, 5.311, 10.844], [8.752, 9.872, 7.96], [8.414, 2.912, 5.099], [1.132, 9.725, 0.96], [0.867, 3.78, 9.432], [0.601, 9.505, 8.888], [5.064, 0.595, 0.186], [1.965, 6.812, 1.75], [2.224, 0.076, 6.837], [10.254, 5.027, 0.597], [3.302, 7.928, 8.665], [6.763, 6.046, 2.66], [10.691, 9.818, 3.383], [0.596, 5.224, 6.802]]}}, "run_times": ["melt and quench on the learned potential PET-MAD-S 1.6 (with VASP's single points, to correct its pressure), 6 runs (98 atoms): 3,628 to 8,881 s each on 4 vCPUs (AMD EPYC, Intel Xeon).", "r²SCAN+rVV10 relaxation in VASP, 6 runs (98 atoms): 406 to 2,047 s each on 16 vCPUs (AMD EPYC, Intel Xeon).", "r²SCAN response to a field in VASP, 4 runs (98 atoms): 1,529 to 2,501 s each on 16 vCPUs (AMD EPYC).", "r²SCAN response to a field in VASP (again, by damped steps, as the Born charges had missed their sum rule) (98 atoms): 1,460 s on 16 vCPUs (AMD EPYC).", "r²SCAN+rVV10 force constants in VASP, 4 runs (98 atoms): 522 to 1,142 s each on 16 vCPUs (AMD EPYC, Intel Xeon).", "r²SCAN+rVV10 elastic constants in VASP, 6 runs (98 atoms): 989 to 2,021 s each on 16 vCPUs (AMD EPYC, Intel Xeon).", "HSE06 levels in VASP, 4 runs (98 atoms): 249 to 378 s each on 16 vCPUs (AMD EPYC).", "r²SCAN optical spectrum in VASP, 4 runs (98 atoms): 576 to 745 s each on 16 vCPUs (AMD EPYC, Intel Xeon)."]}